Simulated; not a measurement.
{"series": "Added F atoms in amorphous In–Ga oxide (In:Ga = 3:1)", "what_changes": "the site", "about": "These values are gathered from the members' own records, and the series may have further members that aren't given here. A pair of members is compared in the methods that have both. The methods disagree on it if two put it in opposite orders, each by more than any stated margin, and it's otherwise too close to tell if one is within that margin. Signs are counted likewise. A percentage is null where the mean size is within the margin. Agreement between methods doesn't show that they're right.", "quantities": [{"quantity": "the formation energy at charge −1, in eV", "methods_and_checks": ["Plane-wave PAW DFT in our DFT code, in periodic amorphous cells of about 72 metal atoms that a learned potential quenched and r²SCAN relaxed. r²SCAN found the structures, and the hybrids are single points there. DD-PBE0 has 1/ε∞ of exact exchange, and HISS is a double range-separated hybrid. Each site is an O that was chosen at random, apart from its cell's others. \"HSE06, relaxed\" is no single point, but has each structure converged again in HSE06. At each charge DFT relaxed starting structures about the site. Where a first round of those gave a form of the wanted sort, with an even number of electrons, a learned potential proposed more. The lowest form of that sort was taken, which needn't be the lowest in the cell. Where hops were searched, it then settled, step by step, into any lower minimum that it reaches with its charge kept, either over less than 0.2 eV or, if that minimum is no hop away, by a way no higher than its lowest hop. The film wasn't annealed about it. Only the ion F⁻ was searched, between the film's atoms or in the place of an O that it pushes out. The first starts lay within about 3.5 Å of the chosen O, and were followed wherever they relaxed to. A formation energy has the Fermi level at the same method's conduction edge, counts F from ½F₂ at rest, and has Kumagai and Oba's correction for a charge's images. A site that has no such form, as one that traps nothing, has no value. At 30 sites of ten such defects in three compositions, r²SCAN's search was repeated with up to twice the starts and other random shakes. Of their 55 forms, 51 kept their energy within 0.05 eV. The other four differed by 0.3 to 0.5 eV (20 to 35% of r²SCAN's mean gap), two each way, so a search can miss a lower form. In cells four times as large, relaxed again in r²SCAN at the lower cutoff and with no new search, 55 formation energies moved by 0.13 eV, and 39 levels by 0.12 (root mean squares; both about 9% of that gap). Those of charged added O, of two holes and of two trapped electrons moved by up to 0.5. At the same structures, 16 r²SCAN levels differed in VASP by 0.04 eV, and 47 formation energies by 0.08 (root mean squares; 3 and 6% of that gap). No energy or level of this defect in an amorphous film was compared with a measurement, so those and their trends with composition are unchecked. In crystals, the enthalpies of making ZnF₂ and GaF₃ from their metals' oxides and F₂, with O₂ given off, were compared with measured ones, at 298 K and with r²SCAN's harmonic modes. HSE06's were 2.5% off (0.05 eV for each F; a root mean square), within our bar of 0.2 eV, r²SCAN's and DD-PBE0's 3%, and HISS's 6%. HSE06's gap of amorphous InGaZnO₄ is 21% under measured ones, and DD-PBE0's and HISS's are 8 to 9% over."], "members": [{"member": "cell 1, site 102", "note": "Its own metals are In2. A form of it settled lower while its hops were searched.", "r²SCAN": -2.88, "HSE06": -2.88, "DD-PBE0": -3.23, "HISS": -3.71, "HSE06, relaxed": -2.89}, {"member": "cell 1, site 148", "note": "Its own metals are InGa.", "r²SCAN": -2.85, "HSE06": -2.76, "DD-PBE0": -3.1, "HISS": -3.42, "HSE06, relaxed": -2.8}, {"member": "cell 2, site 144", "note": "Its own metals are In2.", "r²SCAN": -2.67, "HSE06": -2.7, "DD-PBE0": -3.05, "HISS": -3.53, "HSE06, relaxed": -2.76}, {"member": "cell 2, site 76", "note": "Its own metals are In2.", "r²SCAN": -2.8, "HSE06": -2.73, "DD-PBE0": -3.09, "HISS": -3.53, "HSE06, relaxed": -2.76}, {"member": "cell 3, site 142", "note": "Its own metals are InGa2.", "r²SCAN": -2.58, "HSE06": -2.39, "DD-PBE0": -2.73, "HISS": -2.96, "HSE06, relaxed": -2.42}, {"member": "cell 3, site 144", "note": "Its own metals are In2Ga.", "r²SCAN": -2.83, "HSE06": -2.74, "DD-PBE0": -3.09, "HISS": -3.45, "HSE06, relaxed": -2.77}, {"member": "cell 4, site 122", "note": "Its own metals are InGa. A form of it settled lower while its hops were searched.", "r²SCAN": -2.77, "HSE06": -2.6, "DD-PBE0": -2.95, "HISS": -3.22, "HSE06, relaxed": -2.63}, {"member": "cell 4, site 170", "note": "Its own metals are InGa.", "r²SCAN": -2.58, "HSE06": -2.5, "DD-PBE0": -2.84, "HISS": -3.16, "HSE06, relaxed": -2.54}, {"member": "cell 5, site 78", "note": "Its own metals are In3.", "r²SCAN": -2.83, "HSE06": -2.72, "DD-PBE0": -3.07, "HISS": -3.43, "HSE06, relaxed": -2.74}, {"member": "cell 5, site 89", "note": "Its own metals are In3.", "r²SCAN": -2.83, "HSE06": -2.72, "DD-PBE0": -3.07, "HISS": -3.43, "HSE06, relaxed": -2.74}, {"member": "cell 6, site 169", "note": "Its own metals are In2.", "r²SCAN": -3.03, "HSE06": -2.94, "DD-PBE0": -3.28, "HISS": -3.63, "HSE06, relaxed": -2.97}, {"member": "cell 6, site 172", "note": "Its own metals are In2.", "r²SCAN": -3.03, "HSE06": -2.94, "DD-PBE0": -3.28, "HISS": -3.63, "HSE06, relaxed": -2.97}, {"member": "cell 7, site 149", "note": "Its own metals are InGa2.", "r²SCAN": -2.3, "HSE06": -2.17, "DD-PBE0": -2.51, "HISS": -2.77, "HSE06, relaxed": -2.2}, {"member": "cell 7, site 162", "note": "Its own metals are In3.", "r²SCAN": -2.98, "HSE06": -2.86, "DD-PBE0": -3.21, "HISS": -3.55, "HSE06, relaxed": -2.9}, {"member": "cell 8, site 176", "note": "Its own metals are In2Ga.", "r²SCAN": -2.52, "HSE06": -2.44, "DD-PBE0": -2.78, "HISS": -3.09, "HSE06, relaxed": -2.47}, {"member": "cell 8, site 91", "note": "Its own metals are In2Ga.", "r²SCAN": -2.52, "HSE06": -2.44, "DD-PBE0": -2.78, "HISS": -3.09, "HSE06, relaxed": -2.47}], "agreement": {"margin": 0.05, "all methods": {"on_each_member's_sign": {"agree": 16, "disagree": 0}, "on_each_pair's_order": {"agree": 87, "disagree": 10, "too_close_to_tell": 23}}, "HSE06 against r²SCAN": {"on_each_member's_sign": {"agree": 16, "disagree": 0}, "on_each_pair's_order": {"agree": 92, "disagree": 1, "too_close_to_tell": 27}, "mean_difference": 0.0919, "mean_absolute_difference_as_percent_of_the_mean_size": 3.5, "mean_absolute_difference_in_changes_between_members_as_percent_of_their_mean_size": 24.4}, "DD-PBE0 against r²SCAN": {"on_each_member's_sign": {"agree": 16, "disagree": 0}, "on_each_pair's_order": {"agree": 89, "disagree": 1, "too_close_to_tell": 30}, "mean_difference": -0.254, "mean_absolute_difference_as_percent_of_the_mean_size": 9.2, "mean_absolute_difference_in_changes_between_members_as_percent_of_their_mean_size": 25.1}, "HISS against r²SCAN": {"on_each_member's_sign": {"agree": 16, "disagree": 0}, "on_each_pair's_order": {"agree": 87, "disagree": 10, "too_close_to_tell": 23}, "mean_difference": -0.6, "mean_absolute_difference_as_percent_of_the_mean_size": 21.8, "mean_absolute_difference_in_changes_between_members_as_percent_of_their_mean_size": 56.4}, "HSE06, relaxed against r²SCAN": {"on_each_member's_sign": {"agree": 16, "disagree": 0}, "on_each_pair's_order": {"agree": 91, "disagree": 1, "too_close_to_tell": 28}, "mean_difference": 0.0606, "mean_absolute_difference_as_percent_of_the_mean_size": 2.7, "mean_absolute_difference_in_changes_between_members_as_percent_of_their_mean_size": 25.7}}}, {"quantity": "the barrier of the lowest hop found at charge −1 (F moves to another place), in eV", "methods_and_checks": ["Plane-wave PAW DFT in our DFT code, in periodic amorphous cells of about 72 metal atoms that a learned potential quenched and r²SCAN relaxed. r²SCAN found the structures, and the hybrids are single points there. DD-PBE0 has 1/ε∞ of exact exchange, and HISS is a double range-separated hybrid. Each site is an O that was chosen at random, apart from its cell's others. \"HSE06, relaxed\" is no single point, but has each structure converged again in HSE06. At each charge DFT relaxed starting structures about the site. Where a first round of those gave a form of the wanted sort, with an even number of electrons, a learned potential proposed more. The lowest form of that sort was taken, which needn't be the lowest in the cell. Where hops were searched, it then settled, step by step, into any lower minimum that it reaches with its charge kept, either over less than 0.2 eV or, if that minimum is no hop away, by a way no higher than its lowest hop. The film wasn't annealed about it. Only the ion F⁻ was searched, between the film's atoms or in the place of an O that it pushes out. The first starts lay within about 3.5 Å of the chosen O, and were followed wherever they relaxed to. A hop moves the defect by over 1.5 Å, or changes which anions are bonded to each other. It keeps its charge all the way, and in r²SCAN has a barrier back of at least 0.15 eV. Ways on which the charge leaves for a band weren't aimed at, and don't count. A move of under 2.5 Å counts only if the ion both loses a metal and gains one. Changing places with an O was hardly searched. A hop may only cross the void that it's in, and leaving that can take several times as much, so the lowest doesn't show how mobile it is. A hop's barrier is r²SCAN's highest saddle over the start, with no zero-point energy or correction for images. Where it has several, those within 0.1 eV of that one were tested too, and some lower ones, as where its prefactor is large. Its rate adds the waiting time over any of them that lengthens the wait by a quarter or more in some method. An untested one may still be the slowest. A rate is along that one way, and counts no time in any minimum but the start. A hop's end may fall further. A single hop may be undone, so these aren't the activation energies of diffusion. A hop is a site's lowest of its sort in r²SCAN, even where the defect would sooner ionise. A site has no value where none of that sort was converged, and may have none where its search suggests a lower one, so those that have one needn't be typical. Nor has it one in a method in which the hop is shallow, with a filled level at its start or a counted saddle over the conduction edge or within 0.3 eV of it. Of a site's hops that end with the same sort of bonds among anions, only the lowest counts, and none does where a lower way was left unjoined. At 14 sites of seven such defects in two compositions, r²SCAN's search was repeated with about twice the starts and paths. Two, of F and Cl in an O's place, found lower starts and hadn't ended. Of the others' 14 lowest barriers, eight stayed within 0.05 eV, and six fell, by 3 to 23%, so a lower hop is often missed. Converged again in cells four times as large, in r²SCAN at the lower cutoff, 13 barriers moved by 0.06 eV (root mean square; 4% of their mean), and one of them by about 20%. Another, which moves 26 atoms, didn't converge there. At the same structures, 94 r²SCAN barriers, none of them O₂'s, differed in VASP by 0.05 eV (root mean square; 4% of their mean), and the oxide ion's by 9%. Against the RPA at the same structures, 131 barriers of F, Cl, N₂ and the oxide ion differed by 8% in r²SCAN, 4% in HSE06, 5% in DD-PBE0 and 14% in HISS (root mean squares, over their mean of 1.3 eV). These defects' prefactors weren't tested, and nor was the harmonic approximation. We know of no measured barrier or rate that is surely this defect's, so these values are unchecked."], "members": [{"member": "cell 1, site 102", "note": "Its own metals are In2. It starts from a lower form than the first search's, into which it settled.", "r²SCAN": 1.17, "HSE06": 1.18, "DD-PBE0": 1.19, "HISS": 1.24, "HSE06, relaxed": 1.19}, {"member": "cell 1, site 148", "note": "Its own metals are InGa.", "r²SCAN": 1.11, "HSE06": 1.04, "DD-PBE0": 1.04, "HISS": 0.98, "HSE06, relaxed": 1.02}, {"member": "cell 2, site 144", "note": "Its own metals are In2.", "r²SCAN": 1.27, "HSE06": 1.41, "DD-PBE0": 1.42, "HISS": 1.68, "HSE06, relaxed": 1.42}, {"member": "cell 2, site 76", "note": "Its own metals are In2.", "r²SCAN": 0.47, "HSE06": 0.44, "DD-PBE0": 0.45, "HISS": 0.46, "HSE06, relaxed": 0.46}, {"member": "cell 3, site 142", "note": "Its own metals are InGa2.", "r²SCAN": 1.15, "HSE06": 1.04, "DD-PBE0": 1.04, "HISS": 0.94}, {"member": "cell 3, site 144", "note": "Its own metals are In2Ga.", "r²SCAN": 0.78, "HSE06": 0.81, "DD-PBE0": 0.82, "HISS": 0.9, "HSE06, relaxed": 0.8}, {"member": "cell 4, site 170", "note": "Its own metals are InGa.", "r²SCAN": 0.46, "HSE06": 0.48, "DD-PBE0": 0.48, "HISS": 0.5, "HSE06, relaxed": 0.48}, {"member": "cell 5, site 78", "note": "Its own metals are In3.", "r²SCAN": 0.75, "HSE06": 0.79, "DD-PBE0": 0.8, "HISS": 0.94, "HSE06, relaxed": 0.79}, {"member": "cell 5, site 89", "note": "Its own metals are In3.", "r²SCAN": 0.75, "HSE06": 0.79, "DD-PBE0": 0.8, "HISS": 0.94, "HSE06, relaxed": 0.79}, {"member": "cell 6, site 169", "note": "Its own metals are In2.", "r²SCAN": 1.52, "HSE06": 1.58, "DD-PBE0": 1.59, "HISS": 1.71, "HSE06, relaxed": 1.6}, {"member": "cell 6, site 172", "note": "Its own metals are In2.", "r²SCAN": 1.52, "HSE06": 1.58, "DD-PBE0": 1.58, "HISS": 1.71, "HSE06, relaxed": 1.6}, {"member": "cell 7, site 149", "note": "Its own metals are InGa2.", "r²SCAN": 0.74, "HSE06": 0.62, "DD-PBE0": 0.62, "HISS": 0.57, "HSE06, relaxed": 0.6}, {"member": "cell 7, site 162", "note": "Its own metals are In3.", "r²SCAN": 1.55, "HSE06": 1.52, "DD-PBE0": 1.53, "HISS": 1.55, "HSE06, relaxed": 1.52}, {"member": "cell 8, site 176", "note": "Its own metals are In2Ga.", "r²SCAN": 0.31, "HSE06": 0.28, "DD-PBE0": 0.28, "HISS": 0.24, "HSE06, relaxed": 0.28}, {"member": "cell 8, site 91", "note": "Its own metals are In2Ga. This hop was found by the search from another site of its cell, which reached the same start.", "r²SCAN": 0.31, "HSE06": 0.28, "DD-PBE0": 0.28, "HISS": 0.24, "HSE06, relaxed": 0.28}], "agreement": {"margin": 0.05, "all methods": {"on_each_member's_sign": {"agree": 15, "disagree": 0}, "on_each_pair's_order": {"agree": 84, "disagree": 1, "too_close_to_tell": 20}}, "HSE06 against r²SCAN": {"on_each_member's_sign": {"agree": 15, "disagree": 0}, "on_each_pair's_order": {"agree": 92, "disagree": 0, "too_close_to_tell": 13}, "mean_difference": -0.00133, "mean_absolute_difference_as_percent_of_the_mean_size": 5.9, "mean_absolute_difference_in_changes_between_members_as_percent_of_their_mean_size": 15.4}, "DD-PBE0 against r²SCAN": {"on_each_member's_sign": {"agree": 15, "disagree": 0}, "on_each_pair's_order": {"agree": 92, "disagree": 0, "too_close_to_tell": 13}, "mean_difference": 0.004, "mean_absolute_difference_as_percent_of_the_mean_size": 6.2, "mean_absolute_difference_in_changes_between_members_as_percent_of_their_mean_size": 16.1}, "HISS against r²SCAN": {"on_each_member's_sign": {"agree": 15, "disagree": 0}, "on_each_pair's_order": {"agree": 84, "disagree": 1, "too_close_to_tell": 20}, "mean_difference": 0.0493, "mean_absolute_difference_as_percent_of_the_mean_size": 14.9, "mean_absolute_difference_in_changes_between_members_as_percent_of_their_mean_size": 38.1}, "HSE06, relaxed against r²SCAN": {"on_each_member's_sign": {"agree": 14, "disagree": 0}, "on_each_pair's_order": {"agree": 80, "disagree": 0, "too_close_to_tell": 11}, "mean_difference": 0.00857, "mean_absolute_difference_as_percent_of_the_mean_size": 6.1, "mean_absolute_difference_in_changes_between_members_as_percent_of_their_mean_size": 15.8}}}]}